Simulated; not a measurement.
{"material": "amorphous Sn₇₁Mg₂₂Ga₇ oxide", "family": "amorphous oxide semiconductors", "design": {"base": "Sn", "second": "Mg", "second_percent": 22, "third": "Ga", "third_percent": 7, "fourth": null, "fourth_percent": 0}, "nominal_atomic_percent": {"Ga": 2.55, "Mg": 8.01, "O": 63.57, "Sn": 25.87}, "method": "One cell of this glass, which learned potentials quenched from the melt and DFT then relaxed. One cell's values scatter about the glass's. Springs kept the hot anions from pairing. So fast a quench leaves more disorder than a real glass has, and the composition may really crystallise or unmix. VASP then calculated the cells in r²SCAN+rVV10 at one k-point, without spin. A cell counts as relaxed if no force is over 0.15 eV/Å. A learned potential proposes how the ions follow a strain or a field, and directions in which it slides are pinned. That can leave one cell's modulus a fifth too high. The moduli are Voigt's averages, an upper bound. Neighbours are counted within 1.32 times the cation's usual distance to its three nearest anions, and their means are over the cations. The mean bond length averages each kind of bond's median. The formation energy is from the elements' crystals and molecules, whose runs had their own cutoff and k-meshes, with no correction. The electrons' responses are plain r²SCAN's. ε∞ is from our DFT code, by perturbation theory on a 3×3×3 mesh, with the cells as VASP had relaxed them. The ions' part of κ is VASP's, with Born charges from a finite field at one k-point. The spectrum is VASP's, of independent electrons on a 3×3×3 mesh, with the empty bands raised by HSE06's shift. Tauc's line is fitted where α is 30,000 to 200,000 per cm, and no gap is given where it ends well below the cells' lowest transitions. The index is at 633 nm, from our DFT code's ε∞, with that spectrum's dispersion.", "check_against_measurements": {"summary": "Against measurements on dense films and bulk glasses of oxides and oxynitrides, this method's mean error, and its root-mean-square error in a change, were: density 1% low and 5% (45 cases); Young's modulus 18% low and 21% (29 cases); index 1% high and 3% (34 cases); dielectric constant κ 3% low and 37% (76 cases); Tauc gap 13% low and 23% (31 cases, and 1 with no value). Over amorphous materials of all sorts, they were 1% high and 2% for 50 bond lengths, and 1% high and 13% for 53 coordination numbers. No formation energy or thermal conductivity was compared. Those cases had ε∞ from VASP's finite field at one k-point, so the index and κ with our DFT code's ε∞ haven't been compared with measurements.", "properties": {"density": {"bar": "met", "least_change_taken_as_resolved": "12%"}, "Young's modulus": {"bar": "missed, with an error in a change of 21% (23% among films), against a bar of 11% and 64% for predicting no change", "least_change_taken_as_resolved": "26%"}, "refractive index": {"bar": "missed, with an error in a change of 4.1% among films, against a bar of 3.5% and 19% for predicting no change", "least_change_taken_as_resolved": "7%"}, "dielectric constant κ": {"bar": "missed, with an error in a change of 37% (45% among films), against a bar of 15% and 90% for predicting no change", "least_change_taken_as_resolved": "57%"}, "mean bond length": {"bar": "missed, with an error in a change of 2.7% among films, against a bar of 2% and 22% for predicting no change", "least_change_taken_as_resolved": "4%"}, "mean coordination number": {"bar": "missed, with an error in a change of 13% (15% among films), against a bar of 10% and 69% for predicting no change", "least_change_taken_as_resolved": "17%"}}}, "atoms_in_the_cell": {"Ga": 2, "Mg": 8, "O": 63, "Sn": 26}, "density_g_per_cm3": 6.166, "youngs_modulus_gpa": 140.12, "mean_coordination": 5.917, "mean_bond_length_angstrom": 2.075, "formation_energy_ev_per_atom": -1.972, "static_dielectric_constant": 16.258, "refractive_index": 2.075, "bulk_modulus_gpa": 109.865, "shear_modulus_gpa": 54.418, "electronic_dielectric_constant": 4.121, "hse06_gap_between_levels_at_gamma_ev": 2.456, "failures": [], "structure_from_the_learned_potential": {"cubic_cell_side_angstrom": 10.667, "positions_angstrom": {"Ga": [[6.258, 9.616, 9.138], [0.46, 5.028, 2.777]], "Mg": [[10.147, 8.157, 2.069], [3.549, 8.891, 7.623], [1.289, 8.579, 4.626], [6.229, 4.527, 4.685], [4.879, 1.254, 0.48], [1.547, 3.963, 6.122], [10.298, 4.234, 9.859], [8.993, 8.92, 7.239]], "O": [[9.979, 8.236, 5.365], [6.625, 3.535, 8.785], [8.18, 1.941, 6.732], [10.033, 10.549, 6.278], [2.783, 2.686, 7.406], [2.631, 7.274, 3.952], [1.085, 5.542, 9.429], [3.052, 0.052, 0.003], [3.785, 1.021, 2.228], [4.663, 8.87, 9.301], [4.258, 4.916, 9.317], [1.536, 2.046, 2.348], [4.878, 7.886, 6.438], [0.934, 0.474, 8.697], [6.722, 8.408, 0.776], [9.002, 0.121, 8.893], [8.425, 1.349, 1.606], [2.656, 10.051, 3.847], [2.333, 4.804, 2.744], [7.586, 0.912, 4.277], [4.74, 5.781, 4.233], [6.354, 0.417, 7.966], [6.084, 0.266, 2.194], [5.236, 3.078, 3.515], [0.235, 9.696, 3.21], [1.278, 8.93, 0.813], [7.547, 9.544, 5.879], [4.926, 0.111, 5.08], [7.6, 8.502, 8.746], [10.577, 4.362, 4.41], [7.569, 6.442, 4.235], [10.368, 4.048, 1.339], [2.646, 2.688, 4.764], [1.604, 2.971, 9.986], [5.906, 5.025, 6.691], [4.016, 8.546, 1.842], [10.001, 1.561, 3.865], [0.107, 2.721, 6.493], [0.213, 0.605, 0.772], [8.04, 6.996, 6.748], [2.285, 8.166, 8.98], [9.103, 5.714, 9.099], [6.666, 0.334, 10.399], [2.156, 7.922, 6.451], [10.314, 8.313, 8.621], [6.633, 5.985, 9.674], [8.663, 6.61, 1.344], [6.448, 2.833, 0.8], [9.299, 2.681, 9.171], [3.136, 5.053, 6.731], [5.806, 8.342, 3.717], [10.579, 6.683, 3.299], [3.926, 3.768, 1.014], [3.012, 6.485, 0.64], [8.578, 4.626, 6.132], [3.261, 0.121, 7.426], [9.246, 9.011, 0.408], [0.412, 5.778, 6.564], [5.273, 2.361, 6.295], [4.492, 2.157, 9.386], [5.657, 5.883, 1.731], [7.824, 3.579, 3.785], [8.369, 9.053, 2.932]], "Sn": [[4.614, 3.731, 7.7], [6.639, 0.767, 6.03], [3.752, 6.423, 2.528], [2.586, 4.661, 10.396], [8.181, 7.252, 10.165], [9.242, 2.974, 5.146], [6.859, 2.17, 2.742], [6.629, 7.791, 5.539], [1.025, 6.989, 7.999], [0.006, 9.85, 9.949], [10.074, 1.344, 7.668], [9.611, 6.236, 5.195], [1.794, 0.008, 2.042], [10.259, 2.135, 1.909], [3.306, 2.953, 2.866], [4.591, 9.963, 3.242], [9.315, 10.197, 4.438], [7.578, 5.24, 7.83], [7.065, 7.238, 2.422], [7.722, 10.109, 1.28], [3.528, 6.609, 5.627], [2.68, 1.402, 9.073], [7.51, 1.732, 9.122], [5.713, 4.549, 0.092], [3.204, 8.553, 0.0], [3.502, 1.356, 5.921]]}}, "structure_relaxed_by_dft": {"cubic_cell_side_angstrom": 10.604, "positions_angstrom": {"Ga": [[6.136, 9.562, 9.068], [0.429, 4.995, 2.715]], "Mg": [[10.164, 8.133, 2.079], [3.458, 8.837, 7.593], [1.313, 8.594, 4.775], [6.242, 4.508, 4.583], [4.71, 1.288, 0.442], [1.516, 3.91, 6.087], [10.267, 4.227, 9.8], [8.885, 8.864, 7.194]], "O": [[9.953, 8.181, 5.39], [6.558, 3.524, 8.665], [8.139, 2.016, 6.654], [9.925, 10.492, 6.307], [2.718, 2.625, 7.277], [2.586, 7.261, 3.971], [1.092, 5.642, 9.56], [3.078, 0.093, 10.522], [3.743, 0.926, 2.258], [4.58, 8.67, 9.206], [4.198, 4.88, 9.259], [1.562, 2.083, 2.309], [4.823, 7.838, 6.381], [0.865, 0.521, 8.636], [6.687, 8.306, 0.768], [8.909, 0.161, 9.002], [8.405, 1.295, 1.492], [2.678, 10.172, 4.148], [2.297, 4.83, 2.375], [7.614, 0.982, 4.293], [4.613, 5.634, 4.16], [6.358, 0.477, 7.982], [6.118, 0.239, 2.288], [5.276, 3.034, 3.415], [0.299, 9.614, 3.304], [1.33, 8.87, 0.982], [7.494, 9.496, 5.816], [4.989, 0.044, 5.121], [7.489, 8.475, 8.651], [0.029, 4.298, 4.382], [7.518, 6.361, 4.192], [10.252, 4.028, 1.289], [2.682, 2.756, 4.689], [1.573, 3.015, 9.898], [5.848, 5.004, 6.583], [3.927, 8.593, 1.911], [9.996, 1.511, 3.765], [0.096, 2.657, 6.456], [0.284, 0.548, 0.796], [7.996, 6.947, 6.695], [1.952, 8.454, 9.03], [9.107, 5.638, 8.943], [6.464, 0.263, 10.418], [2.14, 7.798, 6.531], [10.071, 8.168, 8.644], [6.654, 5.973, 9.557], [8.673, 6.511, 1.238], [6.556, 2.814, 0.634], [9.178, 2.717, 9.193], [3.079, 5.002, 6.741], [5.747, 8.198, 3.664], [10.444, 6.621, 3.283], [4.0, 3.563, 0.948], [3.172, 6.535, 0.571], [8.518, 4.584, 6.004], [3.212, 0.097, 7.344], [9.246, 8.943, 0.42], [0.392, 5.708, 6.577], [5.176, 2.333, 6.192], [4.455, 2.158, 9.246], [5.647, 5.793, 1.712], [7.878, 3.587, 3.624], [8.362, 8.976, 2.93]], "Sn": [[4.556, 3.679, 7.613], [6.614, 0.829, 6.047], [3.76, 6.501, 2.51], [2.585, 4.647, 10.467], [8.247, 7.226, 9.993], [9.228, 2.917, 5.055], [6.896, 2.134, 2.672], [6.584, 7.737, 5.495], [0.94, 6.939, 8.029], [0.106, 9.742, 9.883], [9.886, 1.38, 7.691], [9.575, 6.19, 5.172], [1.773, 0.013, 2.193], [10.226, 2.118, 1.817], [3.329, 2.973, 2.816], [4.618, 9.907, 3.305], [9.245, 10.131, 4.45], [7.536, 5.162, 7.726], [7.102, 7.112, 2.357], [7.676, 9.992, 1.261], [3.511, 6.516, 5.618], [2.627, 1.413, 8.942], [7.392, 1.772, 9.345], [5.715, 4.553, 0.011], [3.167, 8.577, 0.018], [3.409, 1.249, 5.765]]}}, "run_times": ["r²SCAN response to a field in our DFT code, 4 runs (99 to 101 atoms): 26 to 29 s each on one H100."]}